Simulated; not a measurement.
{"formula": "BiSbTe3", "space_group": "P2/m", "property": "a dopant's or impurity's charge states, levels and formation energy", "of": {"defect": "Mo on Sb's site"}, "series": ["Guests on Sb's site in BiSbTe3 (P2/m)", "Mo on Sb's site in different crystals"], "results": {"r²SCAN+rVV10": {"method": {"name": "r²SCAN+rVV10 supercell at one k-point, searched from several starting structures in PBEsol, corrected for its size, and set against HSE06's band edges, with the energies of the states that are stable or nearly so from a larger supercell of 100 atoms at four k-points", "program": "VASP 6.6.1 for the supercells and the alignment of the band edges, and our DFT code for the host's permittivities, gap in HSE06 and competing phases, with our own scripts for the search, the relaxations and the size correction", "known_error": "As it's run here, against 33 measured levels of 4d and 5d metals on a site (21 in Si or Ge), this method was 0.18 eV off on average, or 14% of the gap (35% at worst), and mostly too high, where guessing mid-gap is 26% off. Any that it didn't find in the gap (5) count as at its edge. That passed our mark. For impurities of all sorts it missed our pass mark in Ge, since it lacked over a fifth of the levels and it often mistook the change from one guest to another: 29 levels were 24% of the gap off on average, and mostly too high. The tests of the method as it's run here weren't blind: the calculation, and our rules for which values count, were refined after results on those cases had been seen, though nothing was fitted to them. Formation energies were checked only for 8 interstitial 3d metals in Si, and were 0.43 eV (16%) from measured ones on average, and mostly too low.", "formation_energies": "They are VASP's, all lowered by 0.03 eV, which is our DFT code's difference from it on single points at a charge of 0, each with its own elements. That is because VASP's PAW files here are lighter."}, "values": {"host_band_gap_in_HSE06_eV": 0.6, "stable_charges": [0], "further_charges_may_be_stable": true, "transition_levels": [], "formation_energy_with_fermi_level_at_valence_band_top_eV": {"+3": 1.83, "+2": 1.47, "+1": 1.21, "0": 0.98}, "formation_energy_with_fermi_level_in_mid_gap_eV": 0.98, "growth_for_these_energies": {"favours_the_defect": "most", "chemical_potentials_from_elements_at_0_K_eV": {"Mo": -0.48, "Sb": 0.0}, "in_equilibrium_with": ["elemental Sb", "solid Sb₂Te₃ from the Materials Project", "solid MoTe₂ from the Materials Project"]}, "unpaired_electrons": {"0": 3}}, "bader_charges": {"method": "Bader's partition of r²SCAN+rVV10's density in our DFT code, on VASP's structures and spins, in units of e. They are usually much smaller than formal charges.", "by_the_cell's_charge": {"0": {"guest": 0.92, "atom_that_it_replaces": 0.6, "nearest_neighbours": [{"element": "Te", "count": 6, "mean_charge": -0.54, "in_the_perfect_crystal": -0.48}]}}}, "second_code": {"method": "Our DFT code repeated the stable states in r²SCAN+rVV10 as single points on VASP's structures and spins, with its own PAW files and its own energies of the elements. It then searched each for a lower electronic state, with the spin free and the atoms held. The structures, the band edges, any change in a larger supercell and any hydrogen-like estimate are taken from the first calculation, so those aren't checked.", "formation_energy_from_the_elements_in_mid_gap": {"VASP_eV": 0.54, "dft_eV": 0.51, "difference_as_percent": -5.8}, "search_by_charge": {"0": "It found no state more than 0.05 eV lower."}}}, "HSE06": {"method": {"name": "HSE06 supercell at one k-point, with the atoms relaxed from where r²SCAN+rVV10 left them after a search in PBEsol, and corrected for its size, with r²SCAN+rVV10's changes of energy in a larger supercell of 100 atoms at four k-points", "program": "Our DFT code, after the semilocal runs in VASP 6.6.1, with our own scripts for the search, the relaxations and the size correction", "known_error": "As it's run here, against 33 measured levels of 4d and 5d metals on a site (21 in Si or Ge), this method was 0.12 eV off on average, or 10% of the gap (32% at worst), and mostly too high, where guessing mid-gap is 26% off. Any that it didn't find in the gap (6) count as at its edge. That passed our mark. For impurities of all sorts it missed our pass mark in Ge, since it lacked over a fifth of the levels and it often mistook the change from one guest to another: 30 levels were 24% of the gap off on average, and mostly too high. The tests of the method as it's run here weren't blind: the calculation, and our rules for which values count, were refined after results on those cases had been seen, though nothing was fitted to them."}, "values": {"host_band_gap_eV": 0.63, "stable_charges": [0], "transition_levels": []}}, "DD-RSH-CAM": {"method": {"name": "DD-RSH-CAM supercell at one k-point, with the atoms relaxed from where r²SCAN+rVV10 left them after a search in PBEsol, and corrected for its size, with r²SCAN+rVV10's changes of energy in a larger supercell of 100 atoms at four k-points", "program": "Our DFT code, after the semilocal runs in VASP 6.6.1, with our own scripts for the search, the relaxations and the size correction", "known_error": "As it's run here, against 31 measured levels of 4d and 5d metals on a site (21 in Si or Ge), this method was 0.17 eV off on average, or 13% of the gap (32% at worst), and mostly too high, where guessing mid-gap is 25% off. Any that it didn't find in the gap (6) count as at its edge. That passed our mark. It gave no value for 2 more. For impurities of all sorts it missed our pass mark in Ge, since it lacked over a fifth of the levels and it often mistook the change from one guest to another: 30 levels were 23% of the gap off on average, and mostly too high. The tests of the method as it's run here weren't blind: the calculation, and our rules for which values count, were refined after results on those cases had been seen, though nothing was fitted to them."}, "values": {"host_band_gap_eV": 0.47, "stable_charges": [0], "transition_levels": []}}}, "agreement": "The functionals r²SCAN+rVV10, HSE06 and DD-RSH-CAM agree that this defect stays neutral, with no donor or acceptor level. Further charges may be stable in r²SCAN+rVV10. These results aren't independent: the hybrids start from r²SCAN+rVV10's structures and spins, or from each other's, and try no other charge, and r²SCAN+rVV10 takes HSE06's band edges.", "formation_energy_from_the_elements_in_mid_gap": {"about": "The guest comes from its element at 0 K, and any atom that it replaces returns to its own, so no compound limits their chemical potentials. The Fermi level is in the middle of HSE06's gap, and each method has its own lowest charge there. The elements have r²SCAN's structures and magnetic orders in each method, but for weak moments and moves worth under 0.05 eV, and any change that r²SCAN found in a larger supercell is added in each. Unless it's noted otherwise, the r²SCAN and rev-vdW-DF2 values are VASP's, shifted by our DFT code's difference from it on single points in r²SCAN. The HSE06 value comes from the same code and supercells as its levels, with no dispersion forces. The rev-vdW-DF2 value comes from single points in VASP on r²SCAN's structures and spins, at each charge within 0.5 eV of the lowest in r²SCAN. HSE06's and rev-vdW-DF2's formation energies haven't been checked against measurements. HSE06's value rests on elemental Mo, and a hybrid is poorly suited to a metal with partly filled d bands.", "r²SCAN+rVV10": {"program": "VASP, shifted towards our DFT code", "charge": 0, "energy_eV": 0.51}, "HSE06": {"program": "our DFT code", "charge": 0, "energy_eV": 0.17, "by_charge_with_fermi_level_at_valence_band_top_eV": {"0": 0.17}}, "rev-vdW-DF2": {"program": "VASP, shifted towards our DFT code", "charge": 0, "energy_eV": 1.18}, "agreement": {"on_the_sign": "they agree", "spread_eV": 1.01, "spread_as_percent_of_the_mean_size": 163}}, "explaining_quantities": {"about": "These are for the first supercell, and the charges that came out stable, except those whose energy is only an estimate. Each functional relaxes from the last one's structure, and stops once it's predicted to gain under 8 meV more (16 in r²SCAN, after its first step), so distances may be a few hundredths of an Å off its own minimum, or still the last one's. One k-point can split bonds that should be equal, by as much as 6% for a soft centre in a narrow gap, and so a splitting of that size doesn't show a real distortion. A guest's move off its site may be false too. Orbitals are Kohn–Sham ones at the supercell's one k-point, which misses the band edges, and count from that functional's own valence-band top with no correction for the cell's charge, so they aren't transition levels. The nearest atoms needn't all be bonded.", "host_band_edges_on_r²SCAN+rVV10's_structure_with_the_mean_potentials_aligned": {"r²SCAN+rVV10": {"valence_band_top_eV": 0.0, "conduction_band_bottom_eV": 0.44}, "HSE06": {"valence_band_top_eV": -0.16, "conduction_band_bottom_eV": 0.44}}, "host_static_permittivity_in_r²SCAN_principal_values": [27.1, 157.0, 159.9], "r²SCAN+rVV10": {"moments_and_shares": "within VASP's atomic spheres", "nearest_atoms_of_the_replaced_atom_Å": {"Te": [2.98, 3.01, 3.02, 3.19, 3.2, 3.22]}, "by_charge": {"0": {"nearest_atoms_Å": {"Te": [2.85, 2.86, 2.86, 2.9, 2.9, 2.92]}, "guest_off_its_site_Å": 0.19, "largest_move_of_a_host_atom_Å": 0.28, "the_cell's_moment_μB": 3, "moment_on_the_guest_μB": 2.49, "highest_filled_orbital": {"eV": -0.11, "percent_on_the_guest": 18}, "lowest_empty_orbital": {"eV": 0.69, "percent_on_the_guest": 3}}}}, "HSE06": {"moments_and_shares": "Hirshfeld's and Voronoi's, in our DFT code", "nearest_atoms_of_the_replaced_atom_Å": {"Te": [2.96, 2.99, 3.0, 3.18, 3.2, 3.21]}, "by_charge": {"0": {"nearest_atoms_Å": {"Te": [2.84, 2.84, 2.84, 2.85, 2.85, 2.87]}, "guest_off_its_site_Å": 0.22, "largest_move_of_a_host_atom_Å": 0.29, "the_cell's_moment_μB": 3, "moment_on_the_guest_μB": 2.52, "highest_filled_orbital": {"eV": -0.13, "percent_on_the_guest": 7}, "lowest_empty_orbital": {"eV": 0.96, "percent_on_the_guest": 1}}}}, "DD-RSH-CAM": {"moments_and_shares": "Hirshfeld's and Voronoi's, in our DFT code", "nearest_atoms_of_the_replaced_atom_Å": {"Te": [2.97, 3.0, 3.01, 3.19, 3.2, 3.22]}, "by_charge": {"0": {"nearest_atoms_Å": {"Te": [2.84, 2.84, 2.85, 2.87, 2.87, 2.88]}, "guest_off_its_site_Å": 0.22, "largest_move_of_a_host_atom_Å": 0.31, "the_cell's_moment_μB": 3, "moment_on_the_guest_μB": 2.58, "highest_filled_orbital": {"eV": -0.17, "percent_on_the_guest": 5}, "lowest_empty_orbital": {"eV": 0.78, "percent_on_the_guest": 2}}}}}, "structure": {"host": {"relaxed_in": "r²SCAN+rVV10", "relaxed_by": "our DFT code", "cell": {"a": 7.526, "b": 4.339, "c": 10.692, "beta": 103.61}, "sites": [["Bi", "2m", 0.3967, 0, 0.1951], ["Sb", "2n", 0.1013, 0.5, 0.8084], ["Te", "1a", 0, 0, 0], ["Te", "1e", 0.5, 0.5, 0], ["Te", "2m", 0.2064, 0, 0.646], ["Te", "2n", 0.2771, 0.5, 0.3604]], "starting_structure": "an ordered model of a disordered alloy, made by putting other elements into a structure from the Materials Project or the Crystallography Open Database and relaxing it with the learned potential PET-OMat"}, "defect_in_r²SCAN+rVV10": {"supercell_vectors_Å": [[-7.526, 8.678, 0.004], [5.016, 4.339, 10.388], [2.51, 8.678, -10.393]], "the_16_nearest_atoms_from_the_guest_by_charge_Å": {"0": [["Te", 1.1, 2.01, -1.7], ["Te", 1.09, -2.01, -1.72], ["Te", -2.26, 0.01, -1.75], ["Te", -1.17, -2.03, 1.7], ["Te", -1.16, 2.03, 1.71], ["Te", 2.37, 0.01, 1.7], ["Bi", -3.72, 2.17, -0.2], ["Sb", 0.01, 4.31, -0.19], ["Sb", 0.0, -4.32, -0.19], ["Bi", -3.74, -2.18, -0.24], ["Bi", 3.76, -2.18, -0.24], ["Bi", 3.79, 2.15, -0.24], ["Sb", -2.46, 0.0, 3.78], ["Bi", 1.25, -2.16, 3.83], ["Bi", 1.27, 2.18, 3.84], ["Te", -5.01, -0.01, 1.81]]}}}, "notes": {"on all the methods": ["Charges from +3 to −3 were calculated, in a supercell of 50 atoms whose images lie 11.5 Å apart. There, at one mean-value k-point, away from Γ, VASP relaxed 71 defect structures with PBEsol, and then, with r²SCAN+rVV10, the best at each charge that the defect held. A relaxation stops, often at its first step in the second functional, once it is predicted to gain under 4 meV more in the first or 8 meV in the second (16 after its first step), and that gain is counted. One that runs out of steps may have up to 50 meV left. The size correction (after Kumagai and Oba) uses a static permittivity of 27 to 160 by axis. Across a direct gap of only 0.47 eV that permittivity may be too large, and so the correction too small. It may also be unconverged. Of the structures in PBEsol, 24 began from random distortions, at charges of +3, +2, +1 and 0. Where PBEsol left other forms near the best there, the lowest few were relaxed in r²SCAN+rVV10 too. That stage found no clearly lower state that is counted.", "Only the nearest neighbours are listed, so longer bonds may be left out.", "Every value leaves out spin–orbit coupling, which in r²SCAN+rVV10 narrows the host's gap by 0.35 eV (78%).", "The host was relaxed with its symmetry kept. On a coarser k-mesh that both codes took, VASP's gap with the supercell's PAW files differs from our DFT code's in HSE06 by −0.069 eV (−11.4%), and in DD-RSH-CAM by −0.055 eV (−11.9%). The conduction-band bottom is set by our DFT code's gap, so depths below it from VASP's cells would change by as much against VASP's own.", "DD-RSH-CAM's share of exact exchange comes from the electronic permittivity in r²SCAN, and wasn't made self-consistent. Fitted to the screening in the random-phase approximation on r²SCAN's bands, its inverse range is 1.17 Å⁻¹.", "Spin–orbit coupling closes the host's gap in r²SCAN, or nearly does, and may invert its bands, so that gap's change may understate how far the edges move.", "The search can still miss a lower structure. In 91 settled defects of a random sample, twelve further random starting structures at each charge that they held lowered the least energy at some Fermi level by over 0.1 eV in 11, in r²SCAN's first supercell. The median of those falls was 0.4 eV (17% of the gap), and the largest 1.9 eV. Counting unstable charges too, 27 of 424 states fell by over 0.1 eV. This record's values include no such further random structures.", "To scale any error here, 0.1 eV is 17% of this crystal's gap in HSE06. The tests and other runs of ours that the methods' notes cite mostly used earlier builds of the programs."], "on r²SCAN+rVV10": ["Aligned by the mean electrostatic potential, HSE06's valence-band top lies 0.16 eV below r²SCAN+rVV10's, and its conduction-band bottom 0.01 eV above r²SCAN+rVV10's, whose gap is 0.44 eV with the supercell's settings. Unless it is said below, a deep level stays put while those edges move, so its depth changes by that edge's shift.", "With r²SCAN+rVV10, VASP also relaxed the states that are stable or nearly so in a larger supercell, of 100 atoms whose images lie 15.1 Å apart, and corrected them likewise. That changed their energies by +0.32 eV at +3, +0.26 eV at +2, +0.22 eV at +1 and +0.05 eV at 0. In that cell they and the perfect crystal were last relaxed with four k-points in place of one, which by itself changed their energies by up to 0.03 eV, except that a state with a trapped or a widely spread carrier kept one, and takes that change from a state without it. The results include those changes, while the structures are the first cell's. Any other charge takes the change of the nearest one that was repeated. Counting from the valence-band top, the first cell alone gave no level in the gap.", "Where one more hole or electron leaves the structure and the other spins much as they were, the number of such carriers that are taken to move with their band edge grows by at most one, and beyond the stable charges it doesn't fall. ", "The defect is neutral at every Fermi level, with no level in the gap. No positive state was found to be stable in the gap (though the crossing (+1/0) lies only 0.23 eV inside the valence band).", "At a charge of 0, with three unpaired electrons and 84% of the atoms' spin on one Mo, it has 6 Te at 2.85 to 2.92 Å, where Sb had 6 Te at 2.99 to 3.21 Å.", "These energies put the crystal 2 meV per atom above its competing phases of other formulas, which is within the functional's error, so it is taken as level with them, which narrows the chemical potentials' range or fixes them.", "Where Mo has a partly filled d or f shell, its levels are less sure, since r²SCAN misplaces such a shell. At a charge of −1 a state with two unpaired electrons lay lowest in PBEsol, but had some of its charge in a band. So the one that was kept, with no unpaired electrons, may be an excited state, and that charge more stable than it seems. At a charge of −3 a state with two unpaired electrons lay lowest in PBEsol, but had some of its charge in a band. So the one that was kept, with no unpaired electrons, may be an excited state, and that charge more stable than it seems.", "With the Fermi level at the valence-band top, the formation energy is 4.08 eV at a charge of −3. By these runs that charge is never stable, and in a larger cell the defect may not keep it.", "No formation energy is given at a charge of −1, where the spin that lay lowest in PBEsol had some of its charge in a band, so that the one that was kept may be an excited state.", "At a charge of +3, +2 and +1, where it isn't stable, the last carriers may be the band's own, which only so small a cell holds near the defect.", "The chemical potentials rest on energies at 0 K in r²SCAN+rVV10, by our DFT code, of the elements, the host and any competing phases, each relaxed within its symmetry and searched for lower magnetic states in small cells. Those phases were picked from lists of known and predicted crystals by earlier calculations and learned potentials' estimates, so one may have been missed. Unmeasured cells that seem to be only the host with a little of the guest weren't counted."], "on HSE06": ["Our DFT code then relaxed the perfect cell and eight of the defect's structures in HSE06, on the same lattice but without dispersion forces. The perfect cell's atoms moved by up to 0.05 Å, which gained 0.05 eV, and the defect's structures were given the same moves beforehand. The valence-band top and the gap of 0.63 eV are HSE06's by our DFT code for the crystal's own cell, whose atoms were relaxed likewise, but on a k-mesh and with its symmetry kept. That widened the gap by 0.03 eV.", "At each structure's end our DFT code searched for a lower electronic state, with the net spin free. The atoms were held in that search, so it can miss a state that is lower only once they have moved. At a charge of +3 it found a state 0.05 eV lower, with a net moment of 0.0 μB, which isn't counted, since a carrier is in a band or a wide orbital there, which gains too much by exchange with itself in so small a cell. At a charge of −1 it found a state 0.76 eV lower, with a net moment of 2.0 μB, which isn't counted, since a carrier is in a band or a wide orbital there, which gains too much by exchange with itself in so small a cell. At a charge of −3 it found a state 0.45 eV lower, with a net moment of 2.0 μB, which isn't counted, since a carrier is in a band or a wide orbital there, which gains too much by exchange with itself in so small a cell.", "With r²SCAN+rVV10, VASP also relaxed the states that are stable or nearly so in a larger supercell, of 100 atoms whose images lie 15.1 Å apart, and corrected them likewise. That changed their energies by +0.32 eV at +3, +0.26 eV at +2, +0.22 eV at +1 and +0.05 eV at 0. In that cell they and the perfect crystal were last relaxed with four k-points in place of one, which by itself changed their energies by up to 0.03 eV, except that a state with a trapped or a widely spread carrier kept one, and takes that change from a state without it. HSE06 wasn't run in that cell, and its energies at those charges are given the same changes. Any other charge takes the change of the nearest one that was repeated.", "The defect is neutral at every Fermi level, with no level found in the gap. No positive state was found to be stable in the gap (though the crossing (+1/0) lies only 0.18 eV inside the valence band). No negative state was found to be stable in the gap.", "Counting from the valence-band top, the study from r²SCAN+rVV10's energies, in HSE06's gap of 0.60 eV on r²SCAN's structure, has no level in the gap.", "At a charge of 0, with three unpaired electrons and 84% of the atoms' spin on one Mo, it has 6 Te at 2.84 to 2.87 Å, where Sb had 6 Te at 2.96 to 3.20 Å.", "The defect's own relaxation in HSE06 gained 0.05 eV at +3, 0.02 eV at +2, 0.02 eV at +1, 0.03 eV at 0, 0.07 eV at −1 and 0.04 eV at −3.", "Where Mo has a partly filled d or f shell, its levels are less sure, since its starting structures and spins come from semilocal functionals, and a hybrid too can misplace such a shell."], "on DD-RSH-CAM": ["Our DFT code then relaxed the perfect cell and eight of the defect's structures in DD-RSH-CAM, on the same lattice but without dispersion forces. The perfect cell's atoms moved by up to 0.02 Å, which gained 0.00 eV, and the defect's structures were given the same moves beforehand. The valence-band top and the gap of 0.47 eV are DD-RSH-CAM's by our DFT code for the crystal's own cell, whose atoms were relaxed likewise, but on a k-mesh and with its symmetry kept. That widened the gap by 0.01 eV. DD-RSH-CAM's share of exact exchange falls from 100% at short range to 3% at long range, which is the inverse of the crystal's electronic permittivity, and is half way between at 0.4 Å.", "At each structure's end our DFT code searched for a lower electronic state, with the net spin free. The atoms were held in that search, so it can miss a state that is lower only once they have moved. At a charge of +3 it found a state 0.19 eV lower, with a net moment of 2.0 μB, which isn't counted, since a carrier is in a band or a wide orbital there, which gains too much by exchange with itself in so small a cell. At a charge of −1 it found a state 0.88 eV lower, with a net moment of 2.0 μB, which isn't counted, since a carrier is in a band or a wide orbital there, which gains too much by exchange with itself in so small a cell. At a charge of −3 it found a state 0.55 eV lower, with a net moment of 2.0 μB, which isn't counted, since a carrier is in a band or a wide orbital there, which gains too much by exchange with itself in so small a cell.", "With r²SCAN+rVV10, VASP also relaxed the states that are stable or nearly so in a larger supercell, of 100 atoms whose images lie 15.1 Å apart, and corrected them likewise. That changed their energies by +0.32 eV at +3, +0.26 eV at +2, +0.22 eV at +1 and +0.05 eV at 0. In that cell they and the perfect crystal were last relaxed with four k-points in place of one, which by itself changed their energies by up to 0.03 eV, except that a state with a trapped or a widely spread carrier kept one, and takes that change from a state without it. DD-RSH-CAM wasn't run in that cell, and its energies at those charges are given the same changes. Any other charge takes the change of the nearest one that was repeated.", "The defect is neutral at every Fermi level, with no level found in the gap. No positive state was found to be stable in the gap (though the crossing (+3/0) lies only 0.45 eV inside the valence band). No negative state was found to be stable in the gap.", "Counting from the valence-band top, the study from r²SCAN+rVV10's energies, in HSE06's gap of 0.6 eV, has no level in the gap.", "At a charge of 0, with three unpaired electrons and 85% of the atoms' spin on one Mo, it has 6 Te at 2.84 to 2.88 Å, where Sb had 6 Te at 2.98 to 3.21 Å.", "In DD-RSH-CAM some of the charge is in a band at a charge of +2 and +1, so those are left out.", "The defect's own relaxation in DD-RSH-CAM gained 0.04 eV at +3, 0.02 eV at 0, 0.04 eV at −1 and 0.02 eV at −3.", "Where Mo has a partly filled d or f shell, its levels are less sure, since its starting structures and spins come from semilocal functionals, and a hybrid too can misplace such a shell."]}, "run_times": ["HSE06 single point, with a search for lower states, in our DFT code (50 atoms): 13 s on one H100.", "HSE06 relaxation, with a search for lower states, in our DFT code, 9 runs (50 atoms): 161 to 3,739 s each on 8 vCPUs (AMD EPYC, Intel Xeon).", "HSE06 band edges of the host in our DFT code (10 atoms): 12 s on 16 vCPUs (AMD EPYC).", "HSE06 relaxation of the host's own cell in our DFT code (10 atoms): 47 s on 8 vCPUs (AMD EPYC).", "HSE06 band edges of the host in our DFT code (10 atoms): 24 s on 8 vCPUs (AMD EPYC).", "DD-RSH-CAM single point, with a search for lower states, in our DFT code (50 atoms): 219 s on 8 vCPUs (AMD EPYC).", "DD-RSH-CAM relaxation, with a search for lower states, in our DFT code, 9 runs (50 atoms): 155 to 1,885 s each on 8 vCPUs (AMD EPYC, Intel Xeon).", "DD-RSH-CAM band edges of the host in our DFT code (10 atoms): 14 s on 16 vCPUs (AMD EPYC).", "DD-RSH-CAM relaxation of the host's own cell in our DFT code (10 atoms): 58 s on 8 vCPUs (AMD EPYC).", "DD-RSH-CAM band edges of the host in our DFT code (10 atoms): 74 s on 8 vCPUs (Intel Xeon).", "HSE06 single point of a reference in our DFT code, 2 runs (1 to 2 atoms): 11 to 18 s each on 8 vCPUs (AMD EPYC).", "r²SCAN+rVV10 single point, with a search for lower states, in our DFT code, 2 runs (50 atoms): 82 to 143 s each on 8 vCPUs (Intel Xeon).", "r²SCAN+rVV10 single point of a reference in our DFT code, 2 runs (1 to 2 atoms): 4 to 10 s each on 8 vCPUs (AMD EPYC)."]}